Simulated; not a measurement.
{"formula": "SrPd3In3", "space_group": "P6_3/m", "property": "Bader charges", "method": {"name": "r²SCAN, with Bader's analysis of the density", "program": "our DFT code", "known_error": "In our tests on over 100 crystals, our DFT code's and VASP's mean charges of an element differed by 0.01 e in the median, and by about 0.3 e at most, in perchlorates, where our DFT code's match a calculation with all the electrons."}, "notes": ["A Bader charge is not an oxidation state: in a salt it's usually smaller, and in an alloy it also counts how the atoms share the space.", "Our own script averages the atoms' charges, and gives any maximum of the density on a bond between two like atoms of a non-metal or metalloid to those atoms.", "Electrons between the atoms, as in an electride, count as an atom's unless the density has a maximum there."], "values": {"mean_charges_e": {"Sr": 1.41, "Pd": -0.82, "In": 0.35}, "mean_basin_volumes_Å3": {"Sr": 18.2, "Pd": 23.1, "In": 24.6}}, "structure": {"cell": {"a": 9.074, "c": 4.524}, "sites": [["Sr", "2c", "1/3", "2/3", 0.25], ["Pd", "6h", 0.433, 0.0439, 0.25], ["In", "6h", 0.2992, 0.2498, 0.25]], "relaxed_in": "r²SCAN", "starting_structure": "a calculated one from the Alexandria database"}, "ground_state": {"method": "r²SCAN", "program": "our DFT code", "energy_above_hull_meV_per_atom": 115, "magnetic_order": "none"}, "run_times": {"this_property": ["Our DFT code, r²SCAN single point with Bader charges (14 atoms, 396 k-points): 20 s on 16 vCPUs (Intel Xeon)."]}}